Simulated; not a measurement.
{"formula": "KNiF3", "space_group": "Pm-3m", "property": "the elastic constants, and the bulk, shear and Young's moduli", "method": {"name": "small strains, starting from the crystal as relaxed in RPBE", "program": "our DFT code", "run_in": "RPBE", "as_run": ["Our DFT code strained the relaxed crystal, in RPBE."], "in_general": "The cell is strained slightly along each independent direction, its atoms are relaxed, and the elastic constants are read from the stresses, in the ground state's own method and magnetic order. The moduli are Hill's means for a dense polycrystal at 0 K. They say how a perfect crystal gives at first, and nothing of when it yields or breaks. Our DFT code, VASP or ABINIT gives the forces and stresses, and our own scripts fit the constants to them. Outside our DFT code they also relax the atoms, and they correct VASP's stress for its cutoff."}, "notes": ["Our DFT code strained the relaxed crystal, in RPBE."], "structure": {"cell": {"a": 4.145}, "sites": [["K", "1a", 0, 0, 0], ["Ni", "1b", 0.5, 0.5, 0.5], ["F", "3c", 0, 0.5, 0.5]], "relaxed_in": "RPBE", "starting_structure": "a measured one from the Crystallography Open Database"}, "values": {"bulk_modulus_in_GPa": 62, "shear_modulus_in_GPa": 34, "Young's_modulus_in_GPa": 86}, "notes_on_the_results": {"notes": ["Elastic constants in GPa (atoms relaxed under strains of about 1%): C₁₁ = 111, C₁₂ = 37.8, C₄₄ = 32.2.", "A polycrystal, by Hill's mean: bulk modulus 62.2 GPa, shear modulus 33.9 GPa, Young's modulus 86.1 GPa, Poisson's ratio 0.27."]}, "run_times": {"this_calculation": ["Our DFT code, RPBE relaxation in a fixed cell for the elastic constants, 3 runs (10 atoms, 5×5×5 k-mesh, spin-polarised, 1 step): 5 to 7 s each on 4 vCPUs (AMD EPYC), summing to 19 s."]}}